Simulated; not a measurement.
{"formula": "Mo3SSe3", "space_group": "R-3", "property": "random alloy", "of": {"alloy": "Mo3(S1-xSex)4", "x": 0.75}, "method": {"name": "r²SCAN on a special quasirandom cell of 84 atoms, at 0 K and without the entropy of mixing", "program": "The DFT code, and icet 4.0 for the arrangement", "known_error": "We have no test on such alloys, and in our tests on eight alloys of two metals, the mixing energy missed the measured or fitted one by 17 meV per atom on average, and by 48 in Cu–Au."}, "notes": ["Neither end member was found to have moments, and the cell was calculated without spin.", "The distances are means over each shared site's 3 or 4 nearest atoms.", "S is spread evenly over 2 kinds of site, though real atoms may prefer one.", "The formation energy is relative to bcc Mo, orthorhombic S₈ and trigonal Se."], "values": {"mixing_energy_meV_per_atom": 2.8, "interaction_parameter_eV_per_shared_site": 0.026, "formation_energy_eV_per_atom": -0.647, "density_g_per_cm3": 6.19, "volume_Å3_per_atom": 21.35, "volume_above_vegards_law_percent": -0.4, "mean_nearest_neighbour_distances_Å": {"Mo–S": 2.44, "Mo–Se": 2.58}}, "structure": {"cell": {"a": 9.62, "c": 11.188}, "sites": [["Mo", "18f", 0.0145, 0.1673, 0.3956], [{"S": 0.25, "Se": 0.75}, "6c", 0, 0, 0.2189], [{"S": 0.25, "Se": 0.75}, "18f", 0.0144, 0.3769, 0.2501]], "relaxed_in": "r²SCAN", "starting_structure": "one between the relaxed Mo3S4 and Mo3Se4, both begun in the structure of Mo3S4, which is a measured one from the Crystallography Open Database"}, "ground_state": {"method": "r²SCAN", "program": "dft", "energy_above_hull_meV_per_atom": 44}, "notes_on_the_results": {"notes": ["Among measured and predicted phases the hull is of Mo3Se4S2 (Cmcm), MoSe2 (P6_3/mmc) and Mo, and lies 41 meV per atom below the end members in this structure, from which the mixing energy is taken.", "The mixing energy takes the end members on the cell's own k-points, and would be 2.8 meV per atom with them on their usual meshes. In our tests on small cells of metals, the k-points left errors of up to 4 meV per atom in the mixing energy.", "The structure is the supercell's average, in Mo3S4's symmetry, and the atoms lie up to 0.21 Å from its sites. A learned potential took the relaxation's first steps, and DFT finished it."]}, "run_times": {"this_property": ["r²SCAN single point, 2 runs (14 atoms): 11 s (54 k-points, spin-polarised) and 12 s (128 k-points, light settings) on 4 vCPUs.", "r²SCAN single point, 9 runs: from 4 s to 13 s (both of those: 14 atoms, 128 k-points, spin-polarised, light settings) on 16 vCPUs (AMD EPYC), summing to 61 s.", "r²SCAN relaxation (14 atoms, 160 k-points, 7 steps): 12 s on 16 vCPUs (Intel Xeon).", "r²SCAN single point with band energies (14 atoms, 196 k-points, bands at 148 k-points): 8 s on 16 vCPUs (AMD EPYC).", "The learned potential PET-MAD, first guess at the structure, which DFT may not use (14 atoms): 16 s on 4 vCPUs (Intel Xeon).", "r²SCAN single point, 5 runs (14 atoms): from 12 s (48 k-points) to 23 s (32 k-points, spin-polarised) on 4 vCPUs (Intel Xeon), summing to 84 s.", "r²SCAN single point, 12 runs: from 9 s (14 atoms, 108 k-points, spin-polarised, light settings) to 7.4 min (84 atoms, 60 k-points) on 16 vCPUs (Intel Xeon), summing to 14 min.", "r²SCAN relaxation, 3 runs: from 30 s (14 atoms, 128 k-points, spin-polarised, 6 steps) to 2.6 min (84 atoms, 2×2×2 k-mesh, 11 steps) on 16 vCPUs (Intel Xeon), summing to 3.7 min.", "r²SCAN single point with band energies (14 atoms, 160 k-points, bands at 136 k-points): 24 s on 16 vCPUs (Intel Xeon).", "r²SCAN single point with band energies (14 atoms, 6 k-points, bands at 7 k-points): 9 s on 4 vCPUs (Intel Xeon).", "The learned potential PET-MAD, relaxations of the shaken end members, with the choice of their supercell (84 atoms): 53 s on 4 vCPUs (Intel Xeon).", "HSE06 single point with band energies, 3 runs (14 atoms, bands at 7 k-points): from 28 s (54 k-points) to 1.7 min (6 k-points) on 16 vCPUs (Intel Xeon), summing to 3.4 min.", "icet and the learned potential PET-MAD, search for a special quasirandom structure, and its relaxation to start DFT from (84 atoms): 56 s on 4 vCPUs (Intel Xeon).", "r²SCAN+SOC single point with band energies (14 atoms, 6 k-points, bands at 7 k-points): 21 s on 16 vCPUs (Intel Xeon).", "Together these used 6.4 vCPU-hours.", "Its runs, timed or not, include those on its pure end members."]}}